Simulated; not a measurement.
{"material": "HfO2 with N on 3.12% of the anion sites and compensating vacancies on 1.56% of the O sites, as a (001) film at +2% biaxial strain", "series": ["Fluorite oxides with 2 N on anion sites and 1 anion vacancy, in a cell of 32 formula units, as a (001) film at +2% strain: the host changes", "HfO2 with 2 N on anion sites and 1 anion vacancy, in a cell of 32 formula units, as a (001) film: the strain changes"], "method": "Plane-wave PAW DFT in our DFT code, with static nuclei, in a neutral periodic cell of 32 formula units, Hf32O61N2. Structures were searched with the learned potential PET-MAD, which also proposed the steps, and relaxed on r²SCAN+rVV10's forces at the k-point (¼, ¼, ¼). Values in r²SCAN, PBEsol and LDA are each relaxed again in that functional, on its own lattice, and HSE06's are single points on the r²SCAN+rVV10 structures. Energies, gaps and charges are taken on four k-points that include Γ, after a search for lower electronic states, which also tries spin in the main method, and in the others if the gap is narrow. A gap is between the last filled and the first empty level there, a defect's included. The smooth cutoff is centred at 570 eV, or 510 eV in HSE06. The film is a bulk cell with no surfaces, whose plane is held at this strain from the same composition's stress-free polar phase (positive is tensile). It can stretch and shear out of that plane. The polar phase's long axis is a, its polar and spacer layers alternate along b, and its polar axis is c. Space groups are those of the pure oxides. Each phase was tested for a plateau by relaxing its atoms further, towards 0.001 eV/Å, and then its cell if they moved, and any fall of over 0.5 meV per formula unit was kept. Coordinations are Hoppe's effective ones, with their weighted bond lengths. PET-MAD tried each compensating vacancy or guest anion on each site in turn, separately in each stress-free phase. The search for the tetragonal phase leans against forms in which Hf and Zr lose their eighth bond, and of two searches for a sevenfold phase, one that keeps it whole is preferred to one that half collapses. Each rival phase is clamped to the same plane, in the lowest of the orientations that fit it best. The polar phase has the film's named orientation, and is listed again in its own lowest one, which is the fair match for its rivals. Lattices are in the first one's axes. The orientations that are tried follow the pure phase's shape and symmetry, so with dopants or vacancies an untried one can lie lower. The other methods keep the main one's orientations, which needn't be their lowest, as the functionals differ in how far they favour a denser one. A phase that wasn't found may last in an orientation that fits less well. Two cells' levels are lined up by the mean electrostatic potential at their O atoms. There is no vibrational, surface or interface energy.", "known_errors": ["The checks against measurements give mean differences, for r²SCAN+rVV10 unless another method is named. Our marks were set beforehand. A value's is in brackets, and changes between compositions or stresses have to be within 50% of their size, with 80% going the right way.", "The polar phase's lattice constants, against measured ones of HfO2 with Ce, Y or Zr and of ZrO2: 0.6% off on 16 values (mark 1%). This met our marks.", "The HSE06 gap, against a film of Hf0.5Zr0.5O2: 6% too high on 1 value (mark 10%). This met our marks.", "The tetragonal phase's energy over the monoclinic's at 0 K, against the heats of that change in hot HfO2 and ZrO2: 28% too high on 2 values (mark 30%); the change is 98% off. This missed our marks.", "Whether the dopants with which one lab found a high remanent polarisation (Y, La, Sr, Ba, Nd, Sm and Er) favour polar over monoclinic HfO2, at 6.25%, more than those with a low one (Al, Ga, In, Mg, Co and Ni): 42 of 42 pairs go the right way. This met our marks. The order within either group wasn't tested.", "Which way HfO2's phases move with more Y, Sr, Ba, Mg or Ce, against experiment: 5 of 6 go the right way. This met our marks. The wrong one is Mg's.", "Other dopants weren't checked, nor the effects of vacancies or strain.", "VASP's r²SCAN+rVV10 differs by 6% on 23 energies (of 36 meV per formula unit on average).", "In undoped crystals, on 33 energies (of 47 meV per formula unit on average), the differences from the RPA are 6% for r²SCAN+rVV10, 33% for r²SCAN, 13% for PBEsol, 35% for LDA and 50% for HSE06.", "A doped cell's stress-free phases are searched twice, the second time harder. So a lower form may remain.", "Another quasi-random arrangement of the dopants changed 84 energies between phases by 24% on average, and 28 meV per formula unit at most."], "doubts": ["Some of these results are doubtful; see the notes after them."], "energy_over_the_polar_phase_meV_per_formula_unit": {"monoclinic (P2₁/c)": {"r²SCAN+rVV10": -86.6, "r²SCAN": -103.5, "PBEsol": -99.7, "LDA": -90.4, "HSE06": -102.9, "methods_agree_on_the_sign": "yes"}, "antipolar orthorhombic (Pbca)": {"r²SCAN+rVV10": -28.4, "r²SCAN": -22.8, "PBEsol": -25.3, "LDA": -28.9, "HSE06": -16.7, "methods_agree_on_the_sign": "yes"}, "tetragonal (P4₂/nmc)": {"r²SCAN+rVV10": 53.1, "LDA": 55.3, "HSE06": 50.1, "methods_agree_on_the_sign": "yes among these, but there is no value in r²SCAN and PBEsol"}, "best-oriented polar": {"r²SCAN+rVV10": -17.1, "r²SCAN": -16.9, "PBEsol": -15.6, "LDA": -15.7, "HSE06": -13.0, "methods_agree_on_the_sign": "yes"}}, "lowest_of_these": {"r²SCAN+rVV10": "monoclinic", "r²SCAN": "monoclinic", "PBEsol": "monoclinic", "LDA": "monoclinic", "HSE06": "monoclinic"}, "changes": {"from": "HfO2 with N on 3.12% of the anion sites and compensating vacancies on 1.56% of the O sites, as a (001) film at 0% biaxial strain", "the monoclinic (P2₁/c) phase's energy over that of the polar phase in the film's named orientation, in meV per formula unit": {"r²SCAN+rVV10": -41.0, "r²SCAN": -43.2, "PBEsol": -40.1, "LDA": -40.4, "HSE06": -37.6, "methods_agree_on_the_sign": "yes"}, "the antipolar orthorhombic (Pbca) phase's energy over that of the polar phase in the film's named orientation, in meV per formula unit": {"r²SCAN+rVV10": -13.6, "r²SCAN": -11.1, "PBEsol": -12.9, "LDA": -15.0, "HSE06": -5.2, "methods_agree_on_the_sign": "yes"}, "the tetragonal (P4₂/nmc) phase's energy over that of the polar phase in the film's named orientation, in meV per formula unit": {"r²SCAN+rVV10": -6.7, "LDA": 0.6, "HSE06": -8.3, "methods_agree_on_the_sign": "too close to tell among these, but there is no value in r²SCAN and PBEsol", "note": "In the other case the tetragonal cell has lost many of its eighth bonds."}, "the best-oriented polar phase's energy over that of the polar phase in the film's named orientation, in meV per formula unit": {"r²SCAN+rVV10": -17.1, "r²SCAN": -16.9, "PBEsol": -15.6, "LDA": -15.7, "HSE06": -13.0, "methods_agree_on_the_sign": "yes"}, "the polar phase's gap, in eV": {"r²SCAN+rVV10": -0.21, "r²SCAN": -0.19, "PBEsol": -0.19, "LDA": -0.2, "HSE06": -0.21, "methods_agree_on_the_sign": "yes"}, "the polar phase's last filled and first empty levels, in eV": {"HSE06": [0.16, -0.05]}}, "phases": {"polar orthorhombic (Pca2₁)": {"search": "PET-MAD relaxed 17 starts, of which 17 kept this phase, and r²SCAN+rVV10 refined 1.", "r²SCAN+rVV10": {"a_b_c_A": [5.332, 5.12, 5.005], "angles_deg": [90.2, 89.8, 90.0], "volume_per_cation_site_A3": 34.16, "by_element": {"Hf": {"coordination": 6.6, "bond_A": 2.144, "bader_charge_e": 2.72}, "O": {"coordination": 3.4, "bond_A": 2.145, "bader_charge_e": -1.37}, "N": {"coordination": 3.8, "bond_A": 2.133, "bader_charge_e": -1.74}}, "mean_anion_shifts_from_fluorite_A": {"tetragonal_along_a": 0.359, "polar_along_c": 0.255, "antipolar_along_c": 0.26}, "mean_stress_in_the_plane_GPa": 8.8, "rms_shift_from_the_pure_phase_A": 0.09}, "r²SCAN": {"a_b_c_A": [5.347, 5.133, 5.022], "angles_deg": [90.2, 89.7, 90.0]}, "PBEsol": {"a_b_c_A": [5.329, 5.12, 5.0], "angles_deg": [90.2, 89.7, 90.0]}, "LDA": {"a_b_c_A": [5.282, 5.079, 4.953], "angles_deg": [90.2, 89.8, 90.0]}, "gap_eV": {"r²SCAN+rVV10": 3.61, "r²SCAN": 3.69, "PBEsol": 3.23, "LDA": 3.19, "HSE06": 4.59}, "lowest_sites_found": [{"what": "N", "bonded_sites": ["Hf", "Hf", "Hf", "Hf"], "nearest_vacancy_A": 4.3}, {"what": "anion vacancy", "bonded_sites": ["Hf", "Hf", "Hf"]}, {"what": "N", "bonded_sites": ["Hf", "Hf", "Hf", "Hf"], "nearest_vacancy_A": 2.6}]}, "monoclinic (P2₁/c)": {"search": "PET-MAD relaxed 18 starts, of which 18 kept this phase, and r²SCAN+rVV10 refined 2.", "r²SCAN+rVV10": {"a_b_c_A": [5.332, 5.12, 5.122], "angles_deg": [90.2, 99.7, 90.0], "volume_per_cation_site_A3": 34.45, "by_element": {"Hf": {"coordination": 6.6, "bond_A": 2.124, "bader_charge_e": 2.71}, "N": {"coordination": 3.8, "bond_A": 2.126, "bader_charge_e": -1.76}, "O": {"coordination": 3.4, "bond_A": 2.126, "bader_charge_e": -1.36}}, "mean_stress_in_the_plane_GPa": -0.2}, "r²SCAN": {"a_b_c_A": [5.347, 5.133, 5.134], "angles_deg": [90.2, 99.7, 90.0]}, "PBEsol": {"a_b_c_A": [5.329, 5.12, 5.121], "angles_deg": [90.2, 99.9, 90.0]}, "LDA": {"a_b_c_A": [5.282, 5.079, 5.079], "angles_deg": [90.2, 100.0, 90.0]}, "gap_eV": {"r²SCAN+rVV10": 3.96, "r²SCAN": 4.01, "PBEsol": 3.54, "LDA": 3.5, "HSE06": 4.98}, "last_filled_and_first_empty_levels'_shifts_from_the_polar_phase_eV": {"HSE06": [-0.19, 0.2]}, "lowest_sites_found": [{"what": "N", "bonded_sites": ["Hf", "Hf", "Hf", "Hf"], "nearest_vacancy_A": 4.0}, {"what": "N", "bonded_sites": ["Hf", "Hf", "Hf", "Hf"], "nearest_vacancy_A": 2.5}, {"what": "anion vacancy", "bonded_sites": ["Hf", "Hf", "Hf"]}]}, "antipolar orthorhombic (Pbca)": {"search": "PET-MAD relaxed 18 starts, of which 18 kept this phase, and r²SCAN+rVV10 refined 1.", "r²SCAN+rVV10": {"a_b_c_A": [5.332, 5.12, 4.928], "angles_deg": [89.9, 90.3, 90.0], "volume_per_cation_site_A3": 33.63, "by_element": {"Hf": {"coordination": 6.7, "bond_A": 2.146, "bader_charge_e": 2.71}, "O": {"coordination": 3.4, "bond_A": 2.144, "bader_charge_e": -1.37}, "N": {"coordination": 3.8, "bond_A": 2.126, "bader_charge_e": -1.74}}, "mean_stress_in_the_plane_GPa": 7.0}, "r²SCAN": {"a_b_c_A": [5.347, 5.133, 4.944], "angles_deg": [89.8, 90.3, 90.0]}, "PBEsol": {"a_b_c_A": [5.329, 5.12, 4.927], "angles_deg": [89.8, 90.3, 90.0]}, "LDA": {"a_b_c_A": [5.282, 5.079, 4.883], "angles_deg": [89.9, 90.3, 90.0]}, "gap_eV": {"r²SCAN+rVV10": 3.71, "r²SCAN": 3.79, "PBEsol": 3.32, "LDA": 3.27, "HSE06": 4.7}, "last_filled_and_first_empty_levels'_shifts_from_the_polar_phase_eV": {"HSE06": [-0.09, 0.02]}, "lowest_sites_found": [{"what": "N", "bonded_sites": ["Hf", "Hf", "Hf", "Hf"], "nearest_vacancy_A": 4.1}, {"what": "N", "bonded_sites": ["Hf", "Hf", "Hf", "Hf"], "nearest_vacancy_A": 2.5}, {"what": "anion vacancy", "bonded_sites": ["Hf", "Hf", "Hf"]}]}, "tetragonal (P4₂/nmc)": {"search": "PET-MAD relaxed 17 starts, of which 16 kept this phase, and r²SCAN+rVV10 refined 2.", "r²SCAN+rVV10": {"a_b_c_A": [5.332, 5.12, 5.021], "angles_deg": [87.9, 88.3, 90.0], "volume_per_cation_site_A3": 34.23, "by_element": {"Hf": {"coordination": 6.1, "bond_A": 2.126, "bader_charge_e": 2.72}, "O": {"coordination": 3.2, "bond_A": 2.128, "bader_charge_e": -1.37}, "N": {"coordination": 3.6, "bond_A": 2.14, "bader_charge_e": -1.79}}, "mean_stress_in_the_plane_GPa": 6.6, "rms_shift_from_the_pure_phase_A": 0.28, "share_of_Hf_and_Zr_with_eight_bonds_of_those_that_vacancies_allow": 0.07}, "LDA": {"a_b_c_A": [5.282, 5.079, 4.973], "angles_deg": [87.6, 88.3, 90.0]}, "gap_eV": {"r²SCAN+rVV10": 4.25, "LDA": 3.76, "HSE06": 5.25}, "last_filled_and_first_empty_levels'_shifts_from_the_polar_phase_eV": {"HSE06": [-0.05, 0.61]}, "lowest_sites_found": [{"what": "N", "bonded_sites": ["Hf", "Hf", "Hf", "Hf"], "nearest_vacancy_A": 5.0}, {"what": "anion vacancy", "bonded_sites": ["Hf", "Hf", "Hf", "Hf"]}, {"what": "N", "bonded_sites": ["Hf", "Hf", "Hf", "Hf"], "nearest_vacancy_A": 2.7}]}, "non-polar orthorhombic (Pbcn)": {"search": "PET-MAD relaxed 2 starts, of which 0 kept this phase, and r²SCAN+rVV10 refined 1.", "not_found": "In r²SCAN+rVV10 it relaxed to a structure nearer to the polar phase. It ended 0.09 Å rms from the pure polar phase, with 0 atoms over 0.7 Å from its sites, and 7% of the way to the Pbcn phase. That end lies at -7.2 meV per formula unit from the polar phase."}, "best-oriented polar": {"search": "PET-MAD relaxed 18 starts, of which 18 kept this phase, and r²SCAN+rVV10 refined 2.", "r²SCAN+rVV10": {"a_b_c_A": [5.332, 5.12, 4.965], "angles_deg": [90.2, 89.7, 90.0], "volume_per_cation_site_A3": 33.88, "by_element": {"Hf": {"coordination": 6.6, "bond_A": 2.139, "bader_charge_e": 2.72}, "O": {"coordination": 3.4, "bond_A": 2.139, "bader_charge_e": -1.37}, "N": {"coordination": 3.8, "bond_A": 2.131, "bader_charge_e": -1.74}}, "mean_stress_in_the_plane_GPa": 6.1}, "r²SCAN": {"a_b_c_A": [5.347, 5.133, 4.98], "angles_deg": [90.2, 89.6, 90.0]}, "PBEsol": {"a_b_c_A": [5.329, 5.12, 4.962], "angles_deg": [90.2, 89.6, 90.0]}, "LDA": {"a_b_c_A": [5.282, 5.079, 4.918], "angles_deg": [90.2, 89.7, 90.0]}, "gap_eV": {"r²SCAN+rVV10": 3.81, "r²SCAN": 3.88, "PBEsol": 3.43, "LDA": 3.41, "HSE06": 4.8}, "last_filled_and_first_empty_levels'_shifts_from_the_polar_phase_eV": {"HSE06": [-0.18, 0.04]}}}, "r²SCAN+rVV10_structure_of_the_polar_phase": {"cell_A": [[10.664, 0.0, 0.0], [0.0, 10.241, 0.0], [0.042, -0.028, 10.01]], "fractional_positions": {"Hf": "0.0147 0.0084 0.9988; 0.0166 0.0078 0.5012; 0.9831 0.2406 0.2495; 0.9834 0.2419 0.7495; 0.0165 0.5076 0.9994; 0.0190 0.5084 0.5009; 0.9886 0.7460 0.2517; 0.9830 0.7444 0.7532; 0.2344 0.0071 0.2491; 0.2343 0.0094 0.7506; 0.2679 0.2433 0.0001; 0.2669 0.2406 0.5013; 0.2348 0.5062 0.2478; 0.2333 0.5077 0.7479; 0.2643 0.7440 0.0010; 0.2681 0.7419 0.4962; 0.5160 0.0053 0.9998; 0.5130 0.0061 0.5004; 0.4705 0.2191 0.2647; 0.4855 0.2437 0.7513; 0.5124 0.5215 0.9829; 0.5178 0.5089 0.4991; 0.4878 0.7333 0.2463; 0.4816 0.7461 0.7438; 0.7326 0.0076 0.2502; 0.7333 0.0083 0.7514; 0.7629 0.2430 0.9986; 0.7641 0.2420 0.4981; 0.7503 0.5169 0.2563; 0.7363 0.5085 0.7490; 0.7606 0.7374 0.0074; 0.7663 0.7467 0.5024", "O": "0.1357 0.1453 0.1246; 0.1087 0.1415 0.3742; 0.1376 0.1412 0.6245; 0.1119 0.1431 0.8739; 0.0688 0.4061 0.1762; 0.1824 0.4065 0.4257; 0.0687 0.4069 0.6769; 0.1832 0.4093 0.9280; 0.1374 0.6418 0.1242; 0.1166 0.6411 0.3734; 0.1386 0.6419 0.6234; 0.1117 0.6417 0.8740; 0.0653 0.9100 0.1758; 0.1803 0.9047 0.4266; 0.0666 0.9093 0.6804; 0.1820 0.9095 0.9287; 0.3804 0.1008 0.1206; 0.3883 0.1087 0.6295; 0.3620 0.1106 0.8747; 0.3317 0.3443 0.1765; 0.4320 0.3446 0.4261; 0.3196 0.3430 0.6793; 0.4342 0.3432 0.9299; 0.3825 0.6040 0.1186; 0.3670 0.6045 0.3697; 0.3871 0.6082 0.6212; 0.3622 0.6117 0.8694; 0.3178 0.8377 0.1794; 0.4367 0.8347 0.4317; 0.3166 0.8436 0.6755; 0.4312 0.8420 0.9259; 0.6307 0.1461 0.1272; 0.6154 0.1394 0.3778; 0.6376 0.1437 0.6263; 0.6122 0.1397 0.8758; 0.6758 0.4036 0.4130; 0.5690 0.4093 0.6750; 0.6760 0.4056 0.9249; 0.6193 0.6457 0.3788; 0.6392 0.6410 0.6240; 0.6123 0.6483 0.8676; 0.5679 0.9051 0.1773; 0.6839 0.9103 0.4297; 0.5681 0.9096 0.6804; 0.6833 0.9074 0.9315; 0.8837 0.1084 0.1236; 0.8615 0.1101 0.3732; 0.8867 0.1095 0.6231; 0.8624 0.1092 0.8734; 0.8092 0.3449 0.1737; 0.9286 0.3471 0.4230; 0.8180 0.3440 0.6739; 0.9300 0.3432 0.9261; 0.8933 0.6104 0.1284; 0.8697 0.6132 0.3799; 0.8887 0.6082 0.6281; 0.8599 0.6072 0.8793; 0.8152 0.8384 0.1833; 0.9332 0.8442 0.4292; 0.8173 0.8430 0.6800; 0.9311 0.8415 0.9307", "N": "0.3633 0.1023 0.3769; 0.6308 0.6128 0.1260"}}, "notes_on_the_results": {"doubts": ["The cell that is listed as tetragonal is so only on average. It has distorted with the cell's own period, and only 7% of the Hf and Zr that could have eight bonds keep them. An undistorted tetragonal phase would lie higher.", "In r²SCAN, the tetragonal phase distorted past our own limits for counting it as that phase. It ended 0.34 Å rms from the pure tetragonal phase, with 0 atoms over 0.7 Å from its sites, and 40% of the way to the polar phase.", "In PBEsol, the tetragonal phase distorted past our own limits for counting it as that phase. It ended 0.34 Å rms from the pure tetragonal phase, with 0 atoms over 0.7 Å from its sites, and 41% of the way to the polar phase."]}, "run_times": ["one phase's search with PET-MAD, and its r²SCAN+rVV10 relaxations in our DFT code, 10 runs (95 atoms): 716 to 4,534 s each on 8 vCPUs (AMD EPYC, Intel Xeon).", "tighter r²SCAN+rVV10 relaxations of the phases in our DFT code, 6 runs (95 atoms): 64 to 257 s each on 8 vCPUs (AMD EPYC 9755, Intel Xeon).", "one phase's r²SCAN+rVV10 relaxations in our DFT code as a clamped film, with starts and steps from PET-MAD, 6 runs (95 atoms): 162 to 487 s each on 8 vCPUs (AMD EPYC, AMD EPYC 9755, Intel Xeon).", "r²SCAN+rVV10 single points in our DFT code, with a search for lower electronic states and Bader charges (95 atoms): 2,497 s on 8 vCPUs (AMD EPYC 9755).", "the phases, bands and saddle relaxed again in r²SCAN, in our DFT code, with steps from PET-MAD (95 atoms): 5,220 s on 8 vCPUs (AMD EPYC 9755).", "tighter r²SCAN relaxations of the phases in our DFT code (95 atoms): 385 s on 8 vCPUs (AMD EPYC 9755).", "r²SCAN single points in our DFT code, with a search for lower electronic states (95 atoms): 1,326 s on 8 vCPUs (AMD EPYC 9755).", "the phases, bands and saddle relaxed again in PBEsol, in our DFT code, with steps from PET-MAD (95 atoms): 3,513 s on 8 vCPUs (AMD EPYC 9755).", "tighter PBEsol relaxations of the phases in our DFT code (95 atoms): 206 s on 8 vCPUs (AMD EPYC 9755).", "PBEsol single points in our DFT code, with a search for lower electronic states (95 atoms): 319 s on 8 vCPUs (AMD EPYC 9755).", "the phases, bands and saddle relaxed again in LDA, in our DFT code, with steps from PET-MAD (95 atoms): 5,638 s on 8 vCPUs (AMD EPYC 9755).", "tighter LDA relaxations of the phases in our DFT code (95 atoms): 219 s on 8 vCPUs (AMD EPYC 9755).", "LDA single points in our DFT code, with a search for lower electronic states (95 atoms): 238 s on 8 vCPUs (AMD EPYC 9755).", "HSE06 single points in our DFT code, with a search for lower electronic states (95 atoms): 81 s on one H100."]}